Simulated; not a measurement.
{"formula": "KCoMnS3", "space_group": "P2_1/m", "property": "orbital make-up of the electronic states", "method": {"name": "r²SCAN, with Löwdin's projections of the states", "program": "our DFT code", "known_error": "In our tests on 61 crystals, our DFT code and VASP agreed within 0.05 eV on a centre and 1 point on a share nine times in ten, but another choice of orbitals often changes a share by 10 to 60% of itself, and typically moves a centre by 0.1 eV, or by 0.3 for an early metal's d and 0.7 for a metal's p."}, "notes": ["Our DFT code projects the states on free atoms' orbitals, made orthogonal by Löwdin's method, and our own script averages over energy, so counts and shares are approximate.", "A shell's centre is the mean energy of the middle 80% of its filled states, over all its element's atoms, and its marks are the means around their 10% and 90% points. Its count includes its share of the bonds, so a formally empty shell has one too.", "Energies are from the valence-band top, and states are counted down to −12 eV, or −17 for K 3p and S 3p. A shell may have gaps between its marks, so its centre is a mean and needn't be a level. Weight in a distant band can pull a mark far out, and the centre too.", "The shares of the highest filled and the lowest empty state are means over any states that are degenerate with them. Those within 0.3 eV can differ, since a flatter band nearby can outweigh that state.", "The rest of the states lies in shells that aren't named, such as most elements' outer s, or in no orbital, as between the atoms. Most metals' empty p shells aren't projected on, so their neighbours' counts and shares take in part of that weight.", "The remaining notes are on the crystal's structure and ground state.", "r²SCAN's large moments can open a gap in a chalcogenide or pnictide of Fe, Co or Ni that is really a metal, as FeSe is, though a real gap may also be over twice as wide.", "r²SCAN can choose the wrong magnetic order, or give one to a crystal that really has none."], "caution": "The crystal's structure or ground state is in some doubt; see the notes after the results.", "structure": {"cell": {"a": 8.407, "b": 3.556, "c": 9.391, "beta": 106.64}, "sites": [["K", "2e", 0.1931, 0.25, 0.221], ["Co", "2e", 0.0887, 0.25, 0.6037], ["Mn", "2e", 0.6435, 0.25, 0.1193], ["S", "2e", 0.1575, 0.25, 0.8548], ["S", "2e", 0.5288, 0.25, 0.8436], ["S", "2e", 0.8142, 0.25, 0.4943]], "relaxed_in": "r²SCAN", "starting_structure": "a calculated one from the Alexandria database"}, "values": {"filled_shells": {"K 3p": {"electrons_per_atom": 6.0, "centre_eV": -14.35, "lower_mark_eV": -14.6, "upper_mark_eV": -13.9}, "Co 3d": {"electrons_per_atom": 7.5, "centre_eV": -2.61, "lower_mark_eV": -4.8, "upper_mark_eV": -0.5}, "Mn 3d": {"electrons_per_atom": 5.3, "centre_eV": -3.49, "lower_mark_eV": -4.9, "upper_mark_eV": -1.6}, "S 3p": {"electrons_per_atom": 4.9, "centre_eV": -3.41, "lower_mark_eV": -5.2, "upper_mark_eV": -1.2}}, "shares_within_0.3_eV_of_the_valence_band_top_percent": {"Co 3d": 51, "S 3p": 42, "Mn 3d": 3, "the rest": 3}, "shares_within_0.3_eV_of_the_conduction_band_bottom_percent": {"S 3p": 46, "Mn 3d": 29, "Co 3d": 18, "the rest": 7}, "shares_of_the_highest_filled_state_percent": {"S 3p": 58, "Co 3d": 37, "Mn 3d": 3, "the rest": 2}, "shares_of_the_lowest_empty_state_percent": {"S 3p": 47, "Mn 3d": 32, "Co 3d": 13, "the rest": 8}}, "ground_state": {"method": "r²SCAN", "program": "our DFT code", "energy_above_hull_meV_per_atom": 48, "magnetic_order": "antiferromagnetic"}, "notes_on_the_results": {"notes": ["The highest energy at which K 3p holds most of the states is −14.08 eV, with no empty range between that and the next filled states.", "The remaining notes are on the crystal's structure and ground state.", "The crystal's relaxation moved far from the starting structure."]}, "run_times": {"this_property": ["Our DFT code, r²SCAN single point with density of states (24 atoms, 72 k-points, 384-point k-mesh for the density of states, spin-polarised): 2.7 min on 16 vCPUs (Intel Xeon)."]}}